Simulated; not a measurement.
{"formula": "ScAuSi", "space_group": "P6_3mc", "property": "optical response and colour of a metal", "method": {"name": "r²SCAN", "program": "dft", "known_error": "In our tests on 21 metals, its reflectance near 633 nm missed the measured one by 4 percentage points in the median, but by 19 to 28 in copper, TiN and AuAl₂, and in an earlier test by 38 in VN."}, "notes": ["The spectrum is that of independent particles, without local fields or spin–orbit coupling. The free electrons' damping isn't calculated, but taken as 0.1 eV. The transitions between bands are smeared by 0.1 eV, and their lifetimes, which would smooth peaks and dips, are left out.", "A reflectance is a flat surface's at normal incidence, and the colour is that of its mirror reflection in daylight. They and ε are means over polarisations. The film is free-standing and has that mean ε, and the sunlight is AM1.5G. The sphere is far smaller than the wavelength, and a value for a range is a mean over photon energy.", "r²SCAN puts the filled d bands of Au too high, so any transitions from them begin too low, in a true metal by some tenths of an eV."], "caution": "Some of these results are doubtful; see the notes after them.", "structure": {"cell": {"a": 4.251, "c": 6.818}, "sites": [["Sc", "2a", 0, 0, 0], ["Au", "2b", "1/3", "2/3", 0.2005], ["Si", "2b", "1/3", "2/3", 0.7956]], "relaxed_in": "r²SCAN", "starting_structure": "a calculated one from the Open Quantum Materials Database"}, "values": {"unscreened_plasma_energy_of_free_electrons_eV": null, "polarisation_of_plasmon_and_onset": "none, as they are those of the mean ε", "lowest_plasmon_eV": null, "interband_onset_eV": null, "reflectance_percent": {"450 nm": 55, "550 nm": 54, "633 nm": 52, "650 nm": 52}, "permittivity_at_633_nm": {"ε1": 17, "ε2": 25}, "interband_ε2": {"0.5 eV": 9.8, "0.75 eV": 16, "1 eV": 13, "1.25 eV": 14, "1.5 eV": 20, "2 eV": 25, "3 eV": 18, "5 eV": 9.4}, "colour_CIELAB": {"L*": 78, "a*": -1, "b*": -2, "C*": 2}, "sunlight_absorbed_by_an_opaque_piece_percent": 49, "daylight_through_a_10_nm_film_percent": 16, "width_of_hyperbolic_range_eV": 0.0, "absorption_of_a_small_sphere_in_water_um2_per_um3": {"400 to 700 nm": 9.5, "700 to 1350 nm": 2.5}, "mean_interband_ε2_from_800_to_2500_nm": 15}, "ground_state": {"method": "r²SCAN", "program": "dft", "energy_above_hull_meV_per_atom": 0, "magnetic_order": "none"}, "notes_on_the_results": {"notes": ["In this method it is a semimetal, whose few free carriers depend on how the Fermi level is smeared. Their plasma energy comes out about 1.3 eV (1.4 across c and 0.9 along c), which is too rough to count as a value, and the plasmon gets none either.", "Up to 8 eV, the mean ε₂ of the transitions between bands has local peaks of 16 at 0.7 eV and 28 at 2.2 eV. It is already over 1 at 0.3 eV, the lowest energy that is looked at, so no onset is given.", "At 633 nm, depending on the polarisation, it reflects 50% across c and 56% along c, a contrast of 7 points by the unrounded values.", "The absorption of a small sphere of it in water has no strong, clear peak between 0.5 and 5 eV, but rises to 51 μm² per μm³ by 5 eV. The sphere's plasmon needs ε₁ near −3.5 and a small ε₂.", "From 2.28 eV to 3.22 eV, ε₁ is negative for one polarisation and positive for another, and that is the widest of several such stretches. But to count as hyperbolic it has to be larger in size than ε₂ in both, and no such range is 0.05 eV wide. Within that stretch it comes nearest at 2.60 eV, where ε is 12 + 21i across c and −11 + 21i along c."]}, "run_times": {"this_property": ["r²SCAN single point with independent-particle optics (6 atoms, 700 k-points, 76 bands, k·p interpolation between the k-points): 61 s on 4 vCPUs (Intel Xeon)."]}}